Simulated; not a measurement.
{"formula": "HfZr2P", "space_group": "Cmcm", "property": "orbital make-up of the electronic states", "method": {"name": "r²SCAN, with Löwdin's projections of the states", "program": "our DFT code", "known_error": "In our tests on 61 crystals, our DFT code and VASP agreed within 0.05 eV on a centre and 1 point on a share nine times in ten, but another choice of orbitals often changes a share by 10 to 60% of itself, and typically moves a centre by 0.1 eV, or by 0.3 for an early metal's d and 0.7 for a metal's p."}, "notes": ["Our DFT code projects the states on free atoms' orbitals, made orthogonal by Löwdin's method, and our own script averages over energy, so counts and shares are approximate.", "A shell's centre is the mean energy of the middle 80% of its filled states, over all its element's atoms, and its marks are the means around their 10% and 90% points. Its count includes its share of the bonds, so a formally empty shell has one too.", "Energies are from the Fermi level, and states are counted down to −17 eV. A shell may have gaps between its marks, so its centre is a mean and needn't be a level. Weight in a distant band can pull a mark far out, and the centre too.", "Densities of states are of both spins, and are converged to about 5%, except beside narrow peaks and in dips. Those at the Fermi level are averaged over about 0.1 eV, so beside a steep edge they take in its tail.", "The rest of the states lies in shells that aren't named, such as most elements' outer s, or in no orbital, as between the atoms. Most metals' empty p shells aren't projected on, so their neighbours' counts and shares take in part of that weight.", "These states are calculated without spin–orbit coupling, which would split Hf 5d."], "values": {"filled_shells": {"Hf 5d": {"electrons_per_atom": 3.0, "centre_eV": -1.65, "lower_mark_eV": -5.1, "upper_mark_eV": -0.2}, "Zr 4d": {"electrons_per_atom": 3.1, "centre_eV": -1.84, "lower_mark_eV": -5.2, "upper_mark_eV": -0.4}, "P 3p": {"electrons_per_atom": 3.7, "centre_eV": -4.13, "lower_mark_eV": -5.4, "upper_mark_eV": -2.0}}, "states_at_the_fermi_level_per_eV_per_atom": 0.86, "mean_states_per_eV_per_atom_in_ranges_from_the_fermi_level": {"−1.5 to 0 eV": 0.96, "−0.3 to 0 eV": 0.96, "0 to 0.3 eV": 0.6, "0 to 1.5 eV": 0.7}, "shares_at_the_fermi_level_percent": {"Zr 4d": 56, "Hf 5d": 30, "P 3p": 3, "the rest": 11}, "states_at_the_fermi_level_per_eV_per_atom_of_its_element": {"Hf 5d": 1.04, "Zr 4d": 0.97, "P 3p": 0.093}}, "structure": {"cell": {"a": 3.571, "b": 10.411, "c": 8.492}, "sites": [["Hf", "4c", 0, 0.065, 0.25], ["Zr", "8f", 0, 0.3624, 0.0436], ["P", "4c", 0, 0.7677, 0.25]], "relaxed_in": "r²SCAN", "starting_structure": "a calculated one from the Alexandria database"}, "ground_state": {"method": "r²SCAN", "program": "our DFT code", "energy_above_hull_meV_per_atom": 46, "magnetic_order": "none"}, "notes_on_the_results": {"notes": ["Within 1.5 eV of the Fermi level the density of states, per eV and atom and averaged over about 0.1 eV, is highest (1.46) at −1.15 eV. It stays above half of that from −1.68 to −0.73 eV, which reaches beyond those 1.5 eV. Within 1.5 eV of the Fermi level it is lowest (0.49) at +0.25 eV."]}, "run_times": {"this_property": ["Our DFT code, r²SCAN single point with density of states (8 atoms, 605 k-points, 2,888-point k-mesh for the density of states): 29 s on 16 vCPUs (AMD EPYC)."]}}